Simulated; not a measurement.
{"formula": "CaMgSn", "space_group": "P2_1/m", "property": "Bader charges", "method": {"name": "r²SCAN, with Bader's analysis of the density", "program": "our DFT code", "known_error": "In our tests on over 100 crystals, our DFT code's and VASP's mean charges of an element differed by 0.01 e in the median, and by about 0.3 e at most, in perchlorates, where our DFT code's match a calculation with all the electrons."}, "notes": ["Sites are numbered by element in the order of the structure's list, and are given only where an element's atoms differ by 0.05 e or more.", "A Bader charge is not an oxidation state: in a salt it's usually smaller, and in an alloy it also counts how the atoms share the space.", "Our own script averages the atoms' charges, and gives any maximum of the density on a bond between two like atoms of a non-metal or metalloid to those atoms.", "The values leave out spin–orbit coupling.", "The remaining notes are on the crystal's structure and ground state.", "The ground state's two gaps alone don't show whether spin–orbit coupling has inverted the bands.", "With spin–orbit coupling a gap in r²SCAN is usually too narrow, unless the bands are inverted, so it needn't be nearer the real one than the gap without."], "caution": "The crystal's structure or ground state is in some doubt; see the notes after the results.", "structure": {"cell": {"a": 7.737, "b": 4.695, "c": 13.335, "beta": 90.11}, "sites": [["Ca", "2e", 0.0104, 0.25, 0.2966], ["Ca", "2e", 0.5219, 0.25, 0.3769], ["Ca", "2e", 0.655, 0.25, 0.0856], ["Mg", "2e", 0.0102, 0.25, 0.9072], ["Mg", "2e", 0.1485, 0.25, 0.5405], ["Mg", "2e", 0.6479, 0.25, 0.7919], ["Sn", "2e", 0.2336, 0.25, 0.0886], ["Sn", "2e", 0.2743, 0.25, 0.7498], ["Sn", "2e", 0.7659, 0.25, 0.5791]], "relaxed_in": "r²SCAN", "starting_structure": "a calculated one from the Alexandria database"}, "values": {"mean_charges_e": {"Ca": 1.36, "Mg": 1.42, "Sn": -2.78}, "charges_of_unlike_sites_e": {"Sn1": -2.88, "Sn2": -2.68, "Sn3": -2.78}, "mean_basin_volumes_Å3": {"Ca": 15.9, "Mg": 8.8, "Sn": 56.1}}, "ground_state": {"method": "r²SCAN", "program": "our DFT code", "energy_above_hull_meV_per_atom": 0, "magnetic_order": "none"}, "notes_on_the_results": {"notes": ["The remaining notes are on the crystal's structure and ground state.", "In r²SCAN, a gap as narrow as this crystal's is often half the real one, or less."]}, "run_times": {"this_property": ["Our DFT code, r²SCAN single point with Bader charges (18 atoms, 80 k-points): 16 s on 16 vCPUs (AMD EPYC)."]}}